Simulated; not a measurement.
{"formula": "Hf3NbRh2", "space_group": "P4/mmm", "property": "orbital make-up of the electronic states", "method": {"name": "r²SCAN, with Löwdin's projections of the states", "program": "our DFT code", "known_error": "In our tests on 61 crystals, our DFT code and VASP agreed within 0.05 eV on a centre and 1 point on a share nine times in ten, but another choice of orbitals often changes a share by 10 to 60% of itself, and typically moves a centre by 0.1 eV, or by 0.3 for an early metal's d and 0.7 for a metal's p."}, "notes": ["Our DFT code projects the states on free atoms' orbitals, made orthogonal by Löwdin's method, and our own script averages over energy, so counts and shares are approximate.", "A shell's centre is the mean energy of the middle 80% of its filled states, over all its element's atoms, and its marks are the means around their 10% and 90% points. Its count includes its share of the bonds, so a formally empty shell has one too.", "Energies are from the Fermi level, and states are counted down to −12 eV, or −17 for Hf 5d and Nb 4d. A shell may have gaps between its marks, so its centre is a mean and needn't be a level. Weight in a distant band can pull a mark far out, and the centre too.", "Densities of states are of both spins, and are converged to about 5%, except beside narrow peaks and in dips. Those at the Fermi level are averaged over about 0.1 eV, so beside a steep edge they take in its tail.", "The rest of the states lies in shells that aren't named, such as most elements' outer s, or in no orbital, as between the atoms. Most metals' empty p shells aren't projected on, so their neighbours' counts and shares take in part of that weight.", "These states are calculated without spin–orbit coupling, which would split Hf 5d."], "structure": {"cell": {"a": 3.288, "c": 10.007}, "sites": [["Hf", "1a", 0, 0, 0], ["Hf", "2g", 0, 0, 0.3221], ["Nb", "1d", 0.5, 0.5, 0.5], ["Rh", "2h", 0.5, 0.5, 0.154]], "relaxed_in": "r²SCAN", "starting_structure": "a calculated one from the Alexandria database"}, "values": {"filled_shells": {"Hf 5d": {"electrons_per_atom": 2.9, "centre_eV": -2.53, "lower_mark_eV": -4.7, "upper_mark_eV": -0.4}, "Nb 4d": {"electrons_per_atom": 4.4, "centre_eV": -1.6, "lower_mark_eV": -3.4, "upper_mark_eV": -0.4}, "Rh 4d": {"electrons_per_atom": 8.3, "centre_eV": -3.3, "lower_mark_eV": -4.7, "upper_mark_eV": -1.7}}, "states_at_the_fermi_level_per_eV_per_atom": 0.64, "mean_states_per_eV_per_atom_in_ranges_from_the_fermi_level": {"−1.5 to 0 eV": 0.78, "−0.3 to 0 eV": 0.64, "0 to 0.3 eV": 0.71, "0 to 1.5 eV": 0.93}, "shares_at_the_fermi_level_percent": {"Hf 5d": 39, "Nb 4d": 29, "Rh 4d": 17, "the rest": 15}, "states_at_the_fermi_level_per_eV_per_atom_of_its_element": {"Hf 5d": 0.49, "Nb 4d": 1.11, "Rh 4d": 0.33}}, "ground_state": {"method": "r²SCAN", "program": "our DFT code", "energy_above_hull_meV_per_atom": 26, "magnetic_order": "none"}, "notes_on_the_results": {"notes": ["Within 1.5 eV of the Fermi level the density of states, per eV and atom and averaged over about 0.1 eV, is highest (1.15) at +1.30 eV. Within 1.5 eV of the Fermi level it is lowest (0.59) at −0.10 eV."]}, "run_times": {"this_property": ["Our DFT code, r²SCAN single point with density of states (6 atoms, 484 k-points, 2,800-point k-mesh for the density of states): 59 s on 4 vCPUs (AMD EPYC)."]}}